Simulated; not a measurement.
{"formula": "Y4SnTe3", "space_group": "I4/mmm", "property": "Mössbauer parameters", "of": {"nucleus": "119Sn"}, "method": {"name": "r²SCAN+rVV10", "program": "dft", "known_error": "In our tests its isomer shifts missed 27 measured ones by 0.12 mm/s on average, and its splittings were typically a quarter off, and too large for tin(II)."}, "notes": ["The parameters are for atoms at rest. Velocities are for the γ ray of 23.87 keV. The splitting has the sign of eQVzz, for the excited level's tabulated quadrupole moment Q of −132 mb (Stone, IAEA, INDC(NDS)-0833, 2021).", "The isomer shift is against CaSnO₃ or SnO₂, from the density at the nucleus by a straight line that is fitted to the measured shifts of 27 sites. How well it ranks similar crystals hasn't been tested.", "Spin–orbit coupling is left out, which can move the gradients at and beside Sn and Te. In our tests it moved some heavy elements' by next to nothing, and Bi's in Bi₂Se₃ by over half."], "values": {"sites": {"Sn": {"isomer_shift_mm_per_s": 1.82, "quadrupole_splitting_mm_per_s": 0.35, "Vzz_1e21_V_per_m2": -4.23, "asymmetry": 0, "Vzz_axis": "along c (towards a neighbouring Y)"}}}, "structure": {"cell": {"a": 6.15, "c": 12.377}, "sites": [["Y", "4c", 0, 0.5, 0], ["Y", "4e", 0, 0, 0.2422], ["Sn", "2a", 0, 0, 0], ["Te", "2b", 0, 0, 0.5], ["Te", "4d", 0, 0.5, 0.25]], "relaxed_in": "r²SCAN+rVV10", "starting_structure": "a calculated one from the Alexandria database"}, "ground_state": {"method": "r²SCAN+rVV10", "program": "dft", "energy_above_hull_meV_per_atom": 0, "magnetic_order": "none"}, "notes_on_the_results": {"notes": ["By Löwdin's projections, Sn's valence shell holds 1.38 s and 3.44 p electrons, of which the p orbital along the axis of Vzz holds 1.16 electrons, and the two across it 1.14 each on average. These counts move charge from anions to cations, so they compare only between sites with like neighbours, and to about 0.03 electron. In our tests an imbalance of under 0.2 electron followed the gradient poorly. In a few test crystals an s electron was worth about +3.6 mm/s of shift, and a p electron −0.4."]}, "run_times": {"this_property": ["r²SCAN+rVV10 single point with electric field gradients, 2 runs (8 atoms): 12 s (864 k-points) and 15 s (2,025 k-points) on 16 vCPUs (AMD EPYC).", "r²SCAN+rVV10 single point (8 atoms, 392 k-points): 26 s on 4 vCPUs (AMD EPYC).", "Together these used 8.9 vCPU-minutes."]}}